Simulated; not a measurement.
{"formula": "TaNbWMn", "space_group": "F-43m", "property": "orbital make-up of the electronic states", "method": {"name": "r²SCAN, with Löwdin's projections of the states", "program": "our DFT code", "known_error": "In our tests on 61 crystals, our DFT code and VASP agreed within 0.05 eV on a centre and 1 point on a share nine times in ten, but another choice of orbitals often changes a share by 10 to 60% of itself, and typically moves a centre by 0.1 eV, or by 0.3 for an early metal's d and 0.7 for a metal's p."}, "notes": ["Our DFT code projects the states on free atoms' orbitals, made orthogonal by Löwdin's method, and our own script averages over energy, so counts and shares are approximate.", "A shell's centre is the mean energy of the middle 80% of its filled states, over all its element's atoms, and its marks are the means around their 10% and 90% points. Its count includes its share of the bonds, so a formally empty shell has one too.", "Energies are from the Fermi level, and states are counted down to −12 eV, or −17 for Ta 5d, Nb 4d and W 5d. A shell may have gaps between its marks, so its centre is a mean and needn't be a level. Weight in a distant band can pull a mark far out, and the centre too.", "Densities of states are of both spins, and are converged to about 5%, except beside narrow peaks and in dips. Those at the Fermi level are averaged over about 0.1 eV, so beside a steep edge they take in its tail.", "The rest of the states lies in shells that aren't named, such as most elements' outer s, or in no orbital, as between the atoms. Most metals' empty p shells aren't projected on, so their neighbours' counts and shares take in part of that weight.", "These states are calculated without spin–orbit coupling, which would split Ta 5d and W 5d.", "The remaining notes are on the crystal's structure and ground state.", "r²SCAN can give a metal moments that are too large, or that the real one lacks, and can choose the wrong order."], "caution": "The crystal's structure or ground state is in some doubt; see the notes after the results.", "structure": {"cell": {"a": 6.313}, "sites": [["Ta", "4a", 0, 0, 0], ["Nb", "4b", 0.5, 0.5, 0.5], ["W", "4c", 0.25, 0.25, 0.25], ["Mn", "4d", 0.75, 0.75, 0.75]], "relaxed_in": "r²SCAN", "starting_structure": "a calculated one from the Alexandria database"}, "values": {"filled_shells": {"Ta 5d": {"electrons_per_atom": 4.0, "centre_eV": -2.3, "lower_mark_eV": -4.1, "upper_mark_eV": -0.7}, "Nb 4d": {"electrons_per_atom": 4.3, "centre_eV": -2.37, "lower_mark_eV": -4.3, "upper_mark_eV": -0.7}, "W 5d": {"electrons_per_atom": 5.1, "centre_eV": -2.13, "lower_mark_eV": -4.0, "upper_mark_eV": -0.6}, "Mn 3d": {"electrons_per_atom": 5.8, "centre_eV": -1.67, "lower_mark_eV": -3.4, "upper_mark_eV": -0.4}}, "states_at_the_fermi_level_per_eV_per_atom": 0.42, "mean_states_per_eV_per_atom_in_ranges_from_the_fermi_level": {"−1.5 to 0 eV": 1.3, "−0.3 to 0 eV": 0.72, "0 to 0.3 eV": 0.34, "0 to 1.5 eV": 0.62}, "shares_at_the_fermi_level_percent": {"Mn 3d": 34, "W 5d": 18, "Nb 4d": 15, "Ta 5d": 14, "the rest": 19}, "states_at_the_fermi_level_per_eV_per_atom_of_its_element": {"Ta 5d": 0.24, "Nb 4d": 0.24, "W 5d": 0.29, "Mn 3d": 0.57}}, "ground_state": {"method": "r²SCAN", "program": "our DFT code", "energy_above_hull_meV_per_atom": 113, "magnetic_order": "ferromagnetic", "kind_of_order_is_decided_in_this_method": false}, "notes_on_the_results": {"notes": ["Within 1.5 eV of the Fermi level the density of states, per eV and atom and averaged over about 0.1 eV, is highest (1.61) at −0.90 eV. It stays above half of that from −2.58 to −0.18 eV, which reaches beyond those 1.5 eV. Within 1.5 eV of the Fermi level it is lowest (0.33) at +0.15 eV.", "The remaining notes are on the crystal's structure and ground state.", "The magnetic order is undecided, since the lowest states are too close to rank with confidence."]}, "run_times": {"this_property": ["Our DFT code, r²SCAN single point with density of states (4 atoms, 10×10×10 k-mesh, 18×18×18 k-mesh for the density of states, spin-polarised): 89 s on 4 vCPUs (Intel Xeon)."]}}